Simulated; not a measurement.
{"formula": "PbO2", "space_group": "Pnma", "property": "relaxed structure and formation energy", "method": {"name": "r²SCAN", "program": "dft", "known_error": "On oxides and halides in our tests, it missed measured formation enthalpies by 0.07 eV per atom and volumes by 1% on average. Its competing phases and elements may have used one too. Put on one zero, their energies agreed within 0.13 meV per atom in nine of ten, but about one magnetic run in fifty ended in another state."}, "notes": ["A learned potential took the relaxation's first steps, and DFT finished it. No distortion of lower symmetry was looked for, except any that an order of spins or orbitals brings, so the crystal may be unstable against one.", "The values with spin–orbit coupling rest on a further run, with no atom moved. All the others leave it out. In our tests on four compounds of Pb, formation energies lay 0.12 eV per atom below measured enthalpies on average without the coupling, and 0.03 below with it.", "The hull is built from a list of measured and predicted phases of these elements, in the same method. Most of those were relaxed by a learned potential and then loosely by DFT, which in a few left the potential's cell as it was.", "Without spin–orbit coupling, which lowers free atoms of Tl, Pb, Bi and Po, the cohesive energy is too high.", "A label such as O1 counts that element's sites, in the structure's order.", "The formation energy is relative to fcc Pb and O₂ molecules."], "caution": "Some of these results are doubtful; see the notes after them.", "values": {"formation_energy_eV_per_atom": -0.899, "energy_above_hull_meV_per_atom": 65, "cohesive_energy_eV_per_atom": 3.73, "band_gap_eV": 0.0, "states_at_fermi_level_per_eV_per_atom": null, "unenhanced_sommerfeld_coefficient_mJ_per_K2_per_mol_of_atoms": null, "density_g_per_cm3": 9.93, "volume_Å3_per_atom": 13.33, "magnetic_order": "none", "formation_energy_with_spin_orbit_eV_per_atom": -0.813, "band_gap_with_spin_orbit_eV": 0.0, "states_at_fermi_level_with_spin_orbit_per_eV_per_atom": null, "dimensions_of_bonding": 3, "is_polar": false, "nearest_neighbours_Å": {"Pb–O": 2.2}, "neighbours": {"Pb": "7 O at 2.20 to 2.31 Å", "O1": "3 Pb (2 at 2.20 and 1 at 2.21 Å)", "O2": "4 Pb (1 at 2.23, 1 at 2.29 and 2 at 2.31 Å)"}, "shortest_distances_of_other_pairs_Å": {"Pb–Pb": 3.51}, "lowest_mixture_of_other_formulas": [{"formula": "Pb2O3", "space_group": "P2_1/c", "share_of_atoms": 0.833, "formation_energy_eV_per_atom": -1.097, "structure_is_from": "the Materials Project"}, {"formula": "O2", "space_group": "C2/m", "share_of_atoms": 0.167, "formation_energy_eV_per_atom": -0.028, "structure_is_from": "the Materials Project"}], "energy_above_that_mixture_meV_per_atom": 20}, "measured": ["Measured on PbO2 (rutile, P42/mnm): cohesive energy 232.3 kcal/mol.", "Measured on PbO2 (P42/mnm): cohesive energy 970.7 kJ/mol, or 3.354 eV per atom (298 K).", "Measured on PbO2 (P42/mnm): density 9.4 g/cm³ (298 K).", "Measured on PbO2 (tetragonal, P42/mnm): density 9.37 g/cm³.", "Measured on PbO2 (β, P42/mnm): density 9.63 g/cm³.", "Measured on PbO2 (β, tetragonal, P42/mnm): formation enthalpy -276.6 kJ/mol (298 K).", "Measured on PbO2 (β, P42/mnm): formation enthalpy -0.9557 eV/atom (298 K).", "Measured on PbO2 (rutile, P42/mnm): formation enthalpy -277 kJ/mol (298 K).", "Measured on PbO2 (β, P42/mnm): optical gap 1.7 eV.", "Measured on PbO2 (P42/mnm): volume 13.88 Å³/atom (diffraction).", "Measured on PbO2 (P42/mnm): volume 13.87 Å³/atom (diffraction)."], "structure": {"cell": {"a": 8.089, "b": 3.512, "c": 5.632}, "sites": [["Pb", "4c", 0.1642, 0.25, 0.1501], ["O", "4c", 0.3641, 0.25, 0.8819], ["O", "4c", 0.39, 0.25, 0.3957]], "relaxed_in": "r²SCAN", "before_relaxation": {"source": "a calculated one from the Materials Project", "space_group": "Pnma", "cell": {"a": 8.285, "b": 3.55, "c": 5.745}, "sites": [["Pb", "4c", 0.1661, 0.25, 0.1361], ["O", "4c", 0.3613, 0.25, 0.8692], ["O", "4c", 0.3916, 0.25, 0.3875]]}}, "notes_on_the_results": {"notes": ["Through its 7 O, Pb shares edges with 8 Pb, and corners with 2 Pb.", "The crystal lies 65 meV per atom above another structure of this formula, a measured one (COD 9014175) in space group P4_2/mnm. That structure has a formation energy of −0.964 eV per atom and 14.1 Å³ per atom, and is listed with 12 atoms in its primitive cell. On its own mesh of k-points, that structure's gap is 0.1 eV in r²SCAN (a full calculation, which looks between those k-points, may find it up to 1 eV narrower, or closed).", "No moments survive from a start with parallel spins.", "It has no gap, as the valence and conduction bands overlap, by at least 0.12 eV.", "With spin–orbit coupling it has no gap, as the valence and conduction bands overlap by at least 0.10 eV. Without it there is none, as they overlap by at least 0.12 eV. The two overlaps come from different k-points, so a change in them needn't all be the coupling's.", "Its bands, in r²SCAN, touch or overlap only slightly, and that functional can close a real gap.", "No value is given for the states at the Fermi level or the Sommerfeld coefficient, since the states vary too steeply with energy there for an average to describe them."]}, "run_times": {"relaxation_and_ground_state": ["r²SCAN single point, 4 runs (12 atoms): from 7 s (120 k-points, light settings) to 16 s (560 k-points) on 4 vCPUs (AMD EPYC), summing to 43 s.", "r²SCAN relaxation (12 atoms, 240 k-points, 5 steps): 8 s on 16 vCPUs (AMD EPYC).", "r²SCAN single point with band energies, 2 runs (12 atoms, 288 k-points): 11 s (bands at 244 k-points) and 19 s (bands at 766 k-points) on 16 vCPUs (AMD EPYC).", "r²SCAN single point with band energies (12 atoms, 288 k-points, bands at 11 k-points): 14 s on 4 vCPUs (AMD EPYC).", "r²SCAN single point with density of states (12 atoms, 128 k-points, 1,024-point k-mesh for the density of states): 8 s on 16 vCPUs (AMD EPYC).", "r²SCAN+SOC single point with density of states (12 atoms, 128 k-points, 1,024-point k-mesh for the density of states): 26 s on 16 vCPUs (AMD EPYC).", "r²SCAN+SOC single point with band energies (12 atoms, 128 k-points, bands at 13 k-points): 10 s on 16 vCPUs (AMD EPYC).", "Together these used 26 vCPU-minutes."]}}